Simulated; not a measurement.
{"formula": "Sc3Ni6In2", "space_group": "Im-3m", "property": "relaxed structure and formation energy", "method": {"name": "r²SCAN", "program": "dft", "known_error": "On alloys and other crystals with few anions or none in our tests, it missed measured formation enthalpies by 0.05 eV per atom and volumes by 1.5% on average. Its competing phases and elements may have used any of our builds. Put on one zero, their energies agreed within 0.13 meV per atom in nine of ten, but about one magnetic run in fifty ended in another state."}, "notes": ["The hull is built from a list of measured and predicted phases of these elements, in the same method. Most of those were relaxed by a learned potential and then loosely by DFT, which in a few left the potential's cell as it was.", "In our tests the cohesive energies of 22 transition metals missed by 0.4 eV per atom on average, and a compound carries its elements' errors in proportion.", "The states at the Fermi level are averaged over about 0.1 eV.", "The formation energy is relative to hcp Sc (ferromagnetic in r²SCAN, unlike the real metal; the moments lower that metal by about 40 meV per Sc atom), ferromagnetic fcc Ni and tetragonal In.", "Our list of phases has no other structure of this formula, so none was compared."], "values": {"formation_energy_eV_per_atom": -0.394, "energy_above_hull_meV_per_atom": 78, "cohesive_energy_eV_per_atom": 4.47, "band_gap_eV": 0.0, "states_at_fermi_level_per_eV_per_atom": 0.59, "unenhanced_sommerfeld_coefficient_mJ_per_K2_per_mol_of_atoms": 1.38, "density_g_per_cm3": 6.94, "volume_Å3_per_atom": 15.58, "magnetic_order": "none", "dimensions_of_bonding": 3, "is_polar": false, "nearest_neighbours_Å": {"Ni–In": 2.54, "Sc–Ni": 2.6}, "neighbours": {"Sc": "8 Ni (4 at 2.60 and 4 at 3.13 Å), 4 In at 3.14 Å and 5 Sc (1 at 3.64 and 4 at 3.66 Å)", "Ni": "2 In at 2.54 Å, 6 Ni (4 at 2.57 and 2 at 2.63 Å) and 4 Sc (2 at 2.60 and 2 at 3.13 Å)", "In": "6 Ni at 2.54 Å and 6 Sc at 3.14 Å [icosahedron]"}, "lowest_mixture_of_other_formulas": [{"formula": "Sc3Ni8In", "space_group": "R3m", "share_of_atoms": 0.727, "formation_energy_eV_per_atom": -0.445, "structure_is_from": "Alexandria"}, {"formula": "Sc3Ni2In4", "space_group": "P-6", "share_of_atoms": 0.273, "formation_energy_eV_per_atom": -0.542, "structure_is_from": "our own calculations"}], "energy_above_that_mixture_meV_per_atom": 78}, "structure": {"cell": {"a": 8.818}, "sites": [["Sc", "12e", 0.2938, 0, 0], ["Ni", "24h", 0, 0.3507, 0.3507], ["In", "8c", 0.25, 0.25, 0.25]], "relaxed_in": "r²SCAN", "before_relaxation": {"source": "a guess, made by putting other elements into a known structure and scaling its cell", "space_group": "Im-3m", "cell": {"a": 8.835}, "sites": [["Sc", "12e", 0.29, 0, 0], ["Ni", "24h", 0, 0.3361, 0.3361], ["In", "8c", 0.25, 0.25, 0.25]]}}, "notes_on_the_results": {"notes": ["DFT reaches this structure both by itself and after a learned potential has taken the relaxation's first steps. No distortion of lower symmetry was looked for, except any that an order of spins or orbitals brings, so the crystal may be unstable against one.", "No lower state came from starting with parallel or opposed spins."]}, "run_times": {"relaxation_and_ground_state": ["The learned potential PET-OMat, first guess at the structure, which DFT may not use (22 atoms): 13 s on 4 vCPUs (Intel Xeon).", "r²SCAN single point, 8 runs (22 atoms): from 12 s (108 k-points, light settings) to 37 s (7×7×7 k-mesh) on 4 vCPUs (Intel Xeon), summing to 3.2 min.", "r²SCAN single point, 6 runs (spin-polarised, light settings): from 18 s to 65 s (both of those: 22 atoms, 5×5×5 k-mesh) on 16 vCPUs, summing to 3.6 min.", "r²SCAN relaxation, 2 runs (22 atoms, 5 steps): 12 s (4×4×4 k-mesh) and 15 s (5×5×5 k-mesh) on 16 vCPUs (Intel Xeon).", "r²SCAN single point with band energies (22 atoms, 5×5×5 k-mesh, bands at 47 k-points): 21 s on 16 vCPUs (Intel Xeon).", "Together these used 85 vCPU-minutes."]}}